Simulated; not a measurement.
{"series": "added HCl, on hydroxylated monoclinic HfO₂(-111), with 2.3 terminal OH and 2.3 bridging OH per nm²", "what_changes": "the coverage", "about": "These values are gathered from the members' own records, and the series may have further members that aren't given here. A pair of members is compared in the methods that have both. The methods disagree on it if two put it in opposite orders, each by more than any stated margin, and it's otherwise too close to tell if one is within that margin. Signs are counted likewise. A percentage is null where the mean size is within the margin. Agreement between methods doesn't show that they're right.", "quantities": [{"quantity": "the mean energy of HCl(g) → HCl(surface, split or whole), in eV", "methods_and_checks": ["r²SCAN+rVV10, on the lowest structures that a search on learned potentials and DFT's relaxations found. A mean or a change counts from the starting surface. RPBE, rev-vdW-DF2 and HSE06 are single points on the r²SCAN+rVV10 structures and lattice, and of those only rev-vdW-DF2 has dispersion. The cell keeps the untreated lattice, so a modified layer can be strained. Energies have no zero-point, thermal or spin–orbit terms, and none is a barrier. These values haven't been checked against measurements."], "members": [{"member": "0.8 per nm², or 1/3 for each (1×1) cell of the unreconstructed face", "note": "The added atoms lie on the surface, and break none of its back bonds. Still whole: 0 of the 1 HCl. Formed, and still on the surface: 1 H₂O (1 bonded to an atom of the surface).", "r²SCAN+rVV10": -1.93, "RPBE": -1.27, "rev-vdW-DF2": -1.71, "HSE06": -1.68}, {"member": "1.5 per nm², or 2/3 for each (1×1) cell of the unreconstructed face", "note": "The added atoms lie on the surface, and break none of its back bonds. Still whole: 0 of the 2 HCl. Formed, and still on the surface: 2 H₂O (2 bonded to an atom of the surface).", "r²SCAN+rVV10": -1.9, "RPBE": -1.2, "rev-vdW-DF2": -1.68, "HSE06": -1.63}, {"member": "3.1 per nm², or 4/3 for each (1×1) cell of the unreconstructed face", "note": "The added atoms lie on the surface, and break none of its back bonds. Still whole: 0 of the 4 HCl. Formed, and still on the surface: 3 H₂O (3 bonded to an atom of the surface).", "r²SCAN+rVV10": -1.8, "RPBE": -1.02, "rev-vdW-DF2": -1.56, "HSE06": -1.5}, {"member": "4.6 per nm², or 2 for each (1×1) cell of the unreconstructed face", "note": "The added atoms lie on the surface, and break none of its back bonds. Still whole: 0 of the 6 HCl. Formed, and still on the surface: 3 H₂O (3 bonded to an atom of the surface).", "r²SCAN+rVV10": -1.66, "RPBE": -0.79, "rev-vdW-DF2": -1.41, "HSE06": -1.33}, {"member": "6.1 per nm², or 8/3 for each (1×1) cell of the unreconstructed face", "note": "The added atoms lie on the surface, and break none of its back bonds. Still whole: 2 of the 8 HCl. Formed, and still on the surface: 3 H₂O (3 bonded to an atom of the surface).", "r²SCAN+rVV10": -1.36, "RPBE": -0.6, "rev-vdW-DF2": -1.17, "HSE06": -1.05}], "agreement": {"margin": 0.03, "all methods": {"on_each_member's_sign": {"agree": 5, "disagree": 0}, "on_each_pair's_order": {"agree": 9, "disagree": 0, "too_close_to_tell": 1}}, "RPBE against r²SCAN+rVV10": {"on_each_member's_sign": {"agree": 5, "disagree": 0}, "on_each_pair's_order": {"agree": 9, "disagree": 0, "too_close_to_tell": 1}, "mean_difference": 0.754, "mean_absolute_difference_as_percent_of_the_mean_size": 43.6, "mean_absolute_difference_in_changes_between_members_as_percent_of_their_mean_size": 36.2}, "rev-vdW-DF2 against r²SCAN+rVV10": {"on_each_member's_sign": {"agree": 5, "disagree": 0}, "on_each_pair's_order": {"agree": 9, "disagree": 0, "too_close_to_tell": 1}, "mean_difference": 0.224, "mean_absolute_difference_as_percent_of_the_mean_size": 12.9, "mean_absolute_difference_in_changes_between_members_as_percent_of_their_mean_size": 10.1}, "HSE06 against r²SCAN+rVV10": {"on_each_member's_sign": {"agree": 5, "disagree": 0}, "on_each_pair's_order": {"agree": 9, "disagree": 0, "too_close_to_tell": 1}, "mean_difference": 0.292, "mean_absolute_difference_as_percent_of_the_mean_size": 16.9, "mean_absolute_difference_in_changes_between_members_as_percent_of_their_mean_size": 14.5}}}, {"quantity": "the rise of the vacuum level over the slab's inside, in eV", "methods_and_checks": ["r²SCAN+rVV10, on the lowest structures that a search on learned potentials and DFT's relaxations found. A mean or a change counts from the starting surface. RPBE, rev-vdW-DF2 and HSE06 are single points on the r²SCAN+rVV10 structures and lattice, and of those only rev-vdW-DF2 has dispersion. The cell keeps the untreated lattice, so a modified layer can be strained. Energies have no zero-point, thermal or spin–orbit terms, and none is a barrier. These values haven't been checked against measurements."], "members": [{"member": "0.8 per nm², or 1/3 for each (1×1) cell of the unreconstructed face", "r²SCAN+rVV10": 0.25, "RPBE": 0.25, "rev-vdW-DF2": 0.23, "HSE06": 0.26}, {"member": "1.5 per nm², or 2/3 for each (1×1) cell of the unreconstructed face", "r²SCAN+rVV10": 0.34, "RPBE": 0.35, "rev-vdW-DF2": 0.31, "HSE06": 0.35}, {"member": "3.1 per nm², or 4/3 for each (1×1) cell of the unreconstructed face", "r²SCAN+rVV10": 0.44, "RPBE": 0.48, "rev-vdW-DF2": 0.41, "HSE06": 0.46}, {"member": "4.6 per nm², or 2 for each (1×1) cell of the unreconstructed face", "r²SCAN+rVV10": 1.01, "RPBE": 1.02, "rev-vdW-DF2": 0.93, "HSE06": 1.06}, {"member": "6.1 per nm², or 8/3 for each (1×1) cell of the unreconstructed face", "r²SCAN+rVV10": 1.05, "RPBE": 1.06, "rev-vdW-DF2": 0.96, "HSE06": 1.09}], "agreement": {"margin": 0.03, "all methods": {"on_each_member's_sign": {"agree": 5, "disagree": 0}, "on_each_pair's_order": {"agree": 9, "disagree": 0, "too_close_to_tell": 1}}, "RPBE against r²SCAN+rVV10": {"on_each_member's_sign": {"agree": 5, "disagree": 0}, "on_each_pair's_order": {"agree": 10, "disagree": 0}, "mean_difference": 0.014, "mean_absolute_difference_as_percent_of_the_mean_size": 2.3, "mean_absolute_difference_in_changes_between_members_as_percent_of_their_mean_size": 3.5}, "rev-vdW-DF2 against r²SCAN+rVV10": {"on_each_member's_sign": {"agree": 5, "disagree": 0}, "on_each_pair's_order": {"agree": 9, "disagree": 0, "too_close_to_tell": 1}, "mean_difference": -0.05, "mean_absolute_difference_as_percent_of_the_mean_size": 8.1, "mean_absolute_difference_in_changes_between_members_as_percent_of_their_mean_size": 8.4}, "HSE06 against r²SCAN+rVV10": {"on_each_member's_sign": {"agree": 5, "disagree": 0}, "on_each_pair's_order": {"agree": 9, "disagree": 0, "too_close_to_tell": 1}, "mean_difference": 0.026, "mean_absolute_difference_as_percent_of_the_mean_size": 4.2, "mean_absolute_difference_in_changes_between_members_as_percent_of_their_mean_size": 4.8}}}, {"quantity": "the energy to take off H₂O(g), in eV", "methods_and_checks": ["r²SCAN+rVV10. Each value is one local removal from the lowest structure that a search found, with ligands from within 5 Å. What stays behind was only relaxed, so a value is an upper bound, and can jump by several eV between members with the atom that was within reach and how well its hole heals. All the methods share those structures, so their agreement doesn't make such a jump a trend in etching. None has been checked against a measurement. RPBE, rev-vdW-DF2 and HSE06 are single points on the r²SCAN+rVV10 structures and lattice, and of those only rev-vdW-DF2 has dispersion. The cell keeps the untreated lattice, so a modified layer can be strained. Energies have no zero-point, thermal or spin–orbit terms, and none is a barrier."], "members": [{"member": "0.8 per nm², or 1/3 for each (1×1) cell of the unreconstructed face", "note": "Bonds cut: 1 Hf–O. It had 2 of its 2 ligands already. With the rest in its lowest known form it would be 1.37 eV in r²SCAN+rVV10.", "r²SCAN+rVV10": 1.49, "RPBE": 0.82, "rev-vdW-DF2": 1.33, "HSE06": 1.19}, {"member": "1.5 per nm², or 2/3 for each (1×1) cell of the unreconstructed face", "note": "Bonds cut: 1 Hf–O. It had 2 of its 2 ligands already.", "r²SCAN+rVV10": 1.4, "RPBE": 0.73, "rev-vdW-DF2": 1.23, "HSE06": 1.11}, {"member": "3.1 per nm², or 4/3 for each (1×1) cell of the unreconstructed face", "note": "Bonds cut: 1 Hf–O. It had 2 of its 2 ligands already.", "r²SCAN+rVV10": 1.38, "RPBE": 0.71, "rev-vdW-DF2": 1.22, "HSE06": 1.07}, {"member": "4.6 per nm², or 2 for each (1×1) cell of the unreconstructed face", "note": "Bonds cut: 1 O–H and 2 Hf–O. It had 1 of its 2 ligands, and took 1 from other atoms.", "r²SCAN+rVV10": 1.46, "RPBE": 0.55, "rev-vdW-DF2": 1.2, "HSE06": 1.14}, {"member": "6.1 per nm², or 8/3 for each (1×1) cell of the unreconstructed face", "note": "Bonds cut: 2 Hf–O and 1 O–H. It had 1 of its 2 ligands, and took 1 from other atoms. With the rest in its lowest known form it would be 1.00 eV in r²SCAN+rVV10.", "r²SCAN+rVV10": 1.44, "RPBE": 0.43, "rev-vdW-DF2": 1.16, "HSE06": 1.05}], "agreement": {"margin": 0.03, "all methods": {"on_each_member's_sign": {"agree": 5, "disagree": 0}, "on_each_pair's_order": {"agree": 3, "disagree": 4, "too_close_to_tell": 3}}, "RPBE against r²SCAN+rVV10": {"on_each_member's_sign": {"agree": 5, "disagree": 0}, "on_each_pair's_order": {"agree": 3, "disagree": 4, "too_close_to_tell": 3}, "mean_difference": -0.786, "mean_absolute_difference_as_percent_of_the_mean_size": 54.8, "mean_absolute_difference_in_changes_between_members_as_percent_of_their_mean_size": 328.6}, "rev-vdW-DF2 against r²SCAN+rVV10": {"on_each_member's_sign": {"agree": 5, "disagree": 0}, "on_each_pair's_order": {"agree": 3, "disagree": 2, "too_close_to_tell": 5}, "mean_difference": -0.206, "mean_absolute_difference_as_percent_of_the_mean_size": 14.4, "mean_absolute_difference_in_changes_between_members_as_percent_of_their_mean_size": 121.4}, "HSE06 against r²SCAN+rVV10": {"on_each_member's_sign": {"agree": 5, "disagree": 0}, "on_each_pair's_order": {"agree": 4, "disagree": 1, "too_close_to_tell": 5}, "mean_difference": -0.322, "mean_absolute_difference_as_percent_of_the_mean_size": 22.5, "mean_absolute_difference_in_changes_between_members_as_percent_of_their_mean_size": 78.6}}}, {"quantity": "the mean energy of HCl(g) → HCl(surface, split or whole), with the RPA, in eV", "methods_and_checks": ["r²SCAN+rVV10, as for the other mean energy. The RPA is exact exchange and the random-phase approximation's correlation on PBEsol's orbitals, in the DFT code, as single points without spin on the r²SCAN+rVV10 structures, and rSE adds renormalised single excitations. The slabs have one shifted k-point, or 2×2 where that needed a large correction, and 10 Å or more of vacuum, and the response a cutoff of 200 eV, with the DFT code's own corrections for the mesh and that cutoff. A 2×2 mesh moved three such energies by at most 2%, and six with large corrections by 1 to 22% (about 0.02 eV at most). 400 eV moved three on Si(100) by about 1%. These values haven't been checked against measurements."], "members": [{"member": "0.8 per nm², or 1/3 for each (1×1) cell of the unreconstructed face", "note": "rSE may overbind on a metal with an empty d shell: against 13 measured adsorptions on TiO₂ it did so by a mean 29% (0.23 eV), where the plain RPA erred by 8%.", "r²SCAN+rVV10": -1.93, "RPA": -1.77, "RPA+rSE": -1.77}, {"member": "1.5 per nm², or 2/3 for each (1×1) cell of the unreconstructed face", "note": "rSE may overbind on a metal with an empty d shell: against 13 measured adsorptions on TiO₂ it did so by a mean 29% (0.23 eV), where the plain RPA erred by 8%.", "r²SCAN+rVV10": -1.9, "RPA": -1.73, "RPA+rSE": -1.76}, {"member": "3.1 per nm², or 4/3 for each (1×1) cell of the unreconstructed face", "note": "rSE may overbind on a metal with an empty d shell: against 13 measured adsorptions on TiO₂ it did so by a mean 29% (0.23 eV), where the plain RPA erred by 8%.", "r²SCAN+rVV10": -1.8, "RPA": -1.6, "RPA+rSE": -1.63}, {"member": "4.6 per nm², or 2 for each (1×1) cell of the unreconstructed face", "note": "rSE may overbind on a metal with an empty d shell: against 13 measured adsorptions on TiO₂ it did so by a mean 29% (0.23 eV), where the plain RPA erred by 8%.", "r²SCAN+rVV10": -1.66, "RPA": -1.45, "RPA+rSE": -1.48}, {"member": "6.1 per nm², or 8/3 for each (1×1) cell of the unreconstructed face", "note": "rSE may overbind on a metal with an empty d shell: against 13 measured adsorptions on TiO₂ it did so by a mean 29% (0.23 eV), where the plain RPA erred by 8%.", "r²SCAN+rVV10": -1.36, "RPA": -1.17, "RPA+rSE": -1.22}], "agreement": {"margin": 0.03, "all methods": {"on_each_member's_sign": {"agree": 5, "disagree": 0}, "on_each_pair's_order": {"agree": 9, "disagree": 0, "too_close_to_tell": 1}}, "RPA against r²SCAN+rVV10": {"on_each_member's_sign": {"agree": 5, "disagree": 0}, "on_each_pair's_order": {"agree": 9, "disagree": 0, "too_close_to_tell": 1}, "mean_difference": 0.186, "mean_absolute_difference_as_percent_of_the_mean_size": 10.8, "mean_absolute_difference_in_changes_between_members_as_percent_of_their_mean_size": 9.4}, "RPA+rSE against r²SCAN+rVV10": {"on_each_member's_sign": {"agree": 5, "disagree": 0}, "on_each_pair's_order": {"agree": 9, "disagree": 0, "too_close_to_tell": 1}, "mean_difference": 0.158, "mean_absolute_difference_as_percent_of_the_mean_size": 9.1, "mean_absolute_difference_in_changes_between_members_as_percent_of_their_mean_size": 8.0}}}, {"quantity": "the energy to take off HfCl₄(g), in eV", "methods_and_checks": ["r²SCAN+rVV10. Each value is one local removal from the lowest structure that a search found, with ligands from within 5 Å. What stays behind was only relaxed, so a value is an upper bound, and can jump by several eV between members with the atom that was within reach and how well its hole heals. All the methods share those structures, so their agreement doesn't make such a jump a trend in etching. None has been checked against a measurement. RPBE, rev-vdW-DF2 and HSE06 are single points on the r²SCAN+rVV10 structures and lattice, and of those only rev-vdW-DF2 has dispersion. The cell keeps the untreated lattice, so a modified layer can be strained. Energies have no zero-point, thermal or spin–orbit terms, and none is a barrier."], "members": [{"member": "4.6 per nm², or 2 for each (1×1) cell of the unreconstructed face", "note": "Bonds cut: 4 Hf–Cl and 7 Hf–O. It had none of its 4 ligands, and took 4 from other atoms. With the rest in its lowest known form it would be 6.87 eV in r²SCAN+rVV10.", "r²SCAN+rVV10": 8.24, "RPBE": 3.61, "rev-vdW-DF2": 7.1, "HSE06": 6.35}, {"member": "6.1 per nm², or 8/3 for each (1×1) cell of the unreconstructed face", "note": "Bonds cut: 6 Hf–O, 1 Hf–Cl and 2 Cl–H. It had 1 of its 4 ligands, and took 3 from other atoms.", "r²SCAN+rVV10": 5.65, "RPBE": 2.19, "rev-vdW-DF2": 4.92, "HSE06": 4.17}], "agreement": {"margin": 0.03, "all methods": {"on_each_member's_sign": {"agree": 2, "disagree": 0}, "on_each_pair's_order": {"agree": 1, "disagree": 0}}, "RPBE against r²SCAN+rVV10": {"on_each_member's_sign": {"agree": 2, "disagree": 0}, "on_each_pair's_order": {"agree": 1, "disagree": 0}, "mean_difference": -4.05, "mean_absolute_difference_as_percent_of_the_mean_size": 58.2, "mean_absolute_difference_in_changes_between_members_as_percent_of_their_mean_size": 45.2}, "rev-vdW-DF2 against r²SCAN+rVV10": {"on_each_member's_sign": {"agree": 2, "disagree": 0}, "on_each_pair's_order": {"agree": 1, "disagree": 0}, "mean_difference": -0.935, "mean_absolute_difference_as_percent_of_the_mean_size": 13.5, "mean_absolute_difference_in_changes_between_members_as_percent_of_their_mean_size": 15.8}, "HSE06 against r²SCAN+rVV10": {"on_each_member's_sign": {"agree": 2, "disagree": 0}, "on_each_pair's_order": {"agree": 1, "disagree": 0}, "mean_difference": -1.69, "mean_absolute_difference_as_percent_of_the_mean_size": 24.3, "mean_absolute_difference_in_changes_between_members_as_percent_of_their_mean_size": 15.8}}}]}